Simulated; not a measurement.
{"formula": "Ca2Pt7CuP3", "space_group": "I-4m2", "property": "orbital make-up of the electronic states", "method": {"name": "r²SCAN, with Löwdin's projections of the states", "program": "our DFT code", "known_error": "In our tests on 61 crystals, our DFT code and VASP agreed within 0.05 eV on a centre and 1 point on a share nine times in ten, but another choice of orbitals often changes a share by 10 to 60% of itself, and typically moves a centre by 0.1 eV, or by 0.3 for an early metal's d and 0.7 for a metal's p."}, "notes": ["Our DFT code projects the states on free atoms' orbitals, made orthogonal by Löwdin's method, and our own script averages over energy, so counts and shares are approximate.", "A shell's centre is the mean energy of the middle 80% of its filled states, over all its element's atoms, and its marks are the means around their 10% and 90% points. Its count includes its share of the bonds, so a formally empty shell has one too.", "Energies are from the Fermi level, and states are counted down to −12 eV, or −17 for P 3p. A shell may have gaps between its marks, so its centre is a mean and needn't be a level. Weight in a distant band can pull a mark far out, and the centre too.", "Densities of states are of both spins, and are converged to about 5%, except beside narrow peaks and in dips. Those at the Fermi level are averaged over about 0.1 eV, so beside a steep edge they take in its tail.", "The rest of the states lies in shells that aren't named, such as most elements' outer s, or in no orbital, as between the atoms. Most metals' empty p shells aren't projected on, so their neighbours' counts and shares take in part of that weight.", "The empty d shell of Ca is projected on for the shares, and not for the counts.", "The d shell of Ca is wide enough to take in part of the neighbours' states, so its weight at the Fermi level can be too high.", "These states are calculated without spin–orbit coupling, which would split Pt 5d."], "values": {"filled_shells": {"Pt 5d": {"electrons_per_atom": 9.0, "centre_eV": -3.66, "lower_mark_eV": -6.2, "upper_mark_eV": -1.3}, "Cu 3d": {"electrons_per_atom": 9.8, "centre_eV": -1.92, "lower_mark_eV": -3.7, "upper_mark_eV": -0.9}, "P 3p": {"electrons_per_atom": 3.8, "centre_eV": -5.01, "lower_mark_eV": -7.4, "upper_mark_eV": -0.9}}, "states_at_the_fermi_level_per_eV_per_atom": 0.31, "mean_states_per_eV_per_atom_in_ranges_from_the_fermi_level": {"−1.5 to 0 eV": 0.76, "−0.3 to 0 eV": 0.42, "0 to 0.3 eV": 0.35, "0 to 1.5 eV": 0.3}, "shares_at_the_fermi_level_percent": {"Pt 5d": 46, "P 3p": 22, "Cu 3d": 7, "Ca 3d": 7, "the rest": 18}, "states_at_the_fermi_level_per_eV_per_atom_of_its_element": {"Ca 3d": 0.13, "Pt 5d": 0.26, "Cu 3d": 0.29, "P 3p": 0.3}}, "structure": {"cell": {"a": 4.034, "c": 26.475}, "sites": [["Ca", "4e", 0, 0, 0.3359], ["Pt", "2a", 0, 0, 0], ["Pt", "4e", 0, 0, 0.2069], ["Pt", "4f", 0, 0.5, 0.0719], ["Pt", "4f", 0, 0.5, 0.5729], ["Cu", "2b", 0, 0, 0.5], ["P", "2c", 0, 0.5, 0.25], ["P", "4e", 0, 0, 0.1209]], "relaxed_in": "r²SCAN", "starting_structure": "a calculated one, made by putting other elements into a structure from the Materials Project or the Crystallography Open Database and relaxing it with the learned potential PET-OMat"}, "ground_state": {"method": "r²SCAN", "program": "our DFT code", "energy_above_hull_meV_per_atom": 7, "magnetic_order": "none"}, "notes_on_the_results": {"notes": ["Within 1.5 eV of the Fermi level the density of states, per eV and atom and averaged over about 0.1 eV, is highest (1.32) at −1.20 eV. Within 1.5 eV of the Fermi level it is lowest (0.25) at +0.85 eV."]}, "run_times": {"this_property": ["Our DFT code, r²SCAN single point with density of states, 2 runs (13 atoms, 9×9×9 k-mesh, 17×17×17 k-mesh for the density of states): 95 to 96 s each on 16 vCPUs (AMD EPYC).", "Of these, the runs added for the analysis of the shells (methods run: r²SCAN) used 26 vCPU-minutes.", "Of these, the runs added for the analysis of the Fermi level (methods run: r²SCAN) used 25 vCPU-minutes.", "A calculation may also rest on runs that weren't added for it."]}}